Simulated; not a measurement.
{"formula": "Mg2RhAg", "space_group": "P4/mmm", "property": "electric field gradients and quadrupole couplings", "method": {"name": "r²SCAN", "program": "dft", "known_error": "In our tests on 74 crystals, 83 quadrupole couplings of various elements lay typically 10% from the measured ones, and within 25% four times in five, though small ones can be far off."}, "notes": ["The gradients are for atoms at rest. Vzz is the tensor's principal value of largest size. A coupling is the size of eQVzz/h, for the isotope's tabulated quadrupole moment Q (Stone, IAEA, INDC(NDS)-0833, 2021)."], "caution": "Some of these results are doubtful; see the notes after them.", "structure": {"cell": {"a": 4.466, "c": 3.225}, "sites": [["Mg", "2e", 0, 0.5, 0.5], ["Rh", "1a", 0, 0, 0], ["Ag", "1c", 0.5, 0.5, 0]], "relaxed_in": "r²SCAN", "starting_structure": "a calculated one from the Open Quantum Materials Database"}, "values": {"sites": {"Mg": {"Vzz_1e21_V_per_m2": 1.13, "asymmetry": 0.81, "Vzz_axis": "at right angles to c", "isotope": "25Mg", "quadrupole_coupling_size_MHz": 5.44, "highest_NQR_line_MHz": 1.48}, "Rh": {"Vzz_1e21_V_per_m2": -3.95, "asymmetry": 0.0}, "Ag": {"Vzz_1e21_V_per_m2": 8.75, "asymmetry": 0.0}}}, "ground_state": {"method": "r²SCAN", "program": "dft", "energy_above_hull_meV_per_atom": 19, "magnetic_order": "none"}, "notes_on_the_results": {"notes": ["At Rh and Ag, a coarser mesh of k-points may change the gradient by up to a quarter, or by 0.04 × 10²¹ V/m² where it is small.", "Where the asymmetry is near 1, Vzz's sign and axis say little.", "The remaining notes are on the crystal's structure and ground state.", "The crystal lies 19 meV per atom above another structure of this formula, one from OQMD in space group P4/mmm too but with its atoms arranged differently."]}, "run_times": {"this_property": ["r²SCAN single point with electric field gradients (4 atoms, 15,876 k-points): 13 s on 16 vCPUs (AMD EPYC).", "r²SCAN single point with electric field gradients (4 atoms, 5,832 k-points): 20 s on 4 vCPUs (AMD EPYC).", "Together these used 4.8 vCPU-minutes."]}}